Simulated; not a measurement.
{"formula": "IrF3", "space_group": "C2/m", "property": "effective masses", "method": {"name": "r²SCAN+rVV10 without spin–orbit coupling or phonons, as the bare bands' conductivity masses, averaged over each edge's carriers at 300 K", "program": "The DFT code and BoltzTraP2 26.3.1"}, "notes": ["The layers lie in the ab plane.", "A carrier's mass is the harmonic mean over directions.", "The distance to the next band is the least at one k-point, among the states within 0.1 eV of the edge.", "Spin–orbit coupling on its heavy atoms can change the masses markedly.", "Coordinates of k are in the reciprocal axes of the conventional cell.", "The remaining notes are on the crystal's structure and ground state.", "In our tests on compounds of Rh, Ir, Pd, Pt or Au with oxygen or a halogen, the gap in r²SCAN+rVV10 was typically 30 to 50% narrower than HSE06's, which may itself be too wide."], "caution": "Some of these results are doubtful; see the notes after them.", "structure": {"cell": {"a": 5.395, "b": 9.335, "c": 4.595, "beta": 113.08}, "sites": [["Ir", "4g", 0, 0.1665, 0], ["F", "4i", 0.2299, 0, 0.2341], ["F", "8j", 0.2483, 0.1736, 0.7664]], "relaxed_in": "r²SCAN+rVV10", "starting_structure": "a calculated one from the Open Quantum Materials Database"}, "values": {"electron_mass_mₑ": 2.4, "electron_masses_by_direction_mₑ": {"along b": 1.8, "at 4° from a": 2.0, "at 4° from the normal to the ab plane": 4.7}, "electron_mass_within_layers_mₑ": 1.9, "electron_density_of_states_mass_mₑ": 3.8, "effective_density_of_conduction_states_at_300_K_per_cm3": 1.9e+20, "conduction_bottom_at": "near k = (0.71, 0, −0.31)", "distance_to_the_next_conduction_band_eV": 0.31, "hole_mass_mₑ": 6.1, "hole_masses_by_direction_mₑ": {"at 2° from the normal to the ab plane": 3.1, "at 2° from a": 10, "along b": 14}, "hole_mass_within_layers_mₑ": 12, "hole_density_of_states_mass_mₑ": 10, "effective_density_of_valence_states_at_300_K_per_cm3": 8.4e+20, "valence_top_at": "near k = (0, 0.33, 0)", "distance_to_the_next_valence_band_eV": 0.22}, "ground_state": {"method": "r²SCAN+rVV10", "program": "dft", "energy_above_hull_meV_per_atom": 102, "magnetic_order": "none"}, "notes_on_the_results": {"notes": ["The gap of these bands, 2.07 eV, is well under HSE06's with spin–orbit coupling, 3.67, so their edges may be other states than the real ones, or have other shapes.", "The remaining notes are on the crystal's structure and ground state.", "The crystal lies 102 meV per atom above another structure of this formula, a measured one (COD 2310601) in space group R-3c."], "on_the_method": {"known_error": "We have no test on bands as narrow as its holes', whose masses depend strongly on the functional, and whose real carriers often hop as small polarons."}}, "run_times": {"this_property": ["r²SCAN+rVV10 single point with band energies, 4 runs (8 atoms, 96 k-points): from 5 s (bands at 165 k-points) to 15 s (bands at 320 k-points) on 16 vCPUs, summing to 33 s.", "r²SCAN+rVV10 single point with band energies (8 atoms, 96 k-points, bands at 2 k-points): 7 s on 4 vCPUs (Intel Xeon).", "BoltzTraP2, band interpolation and Boltzmann transport (8 atoms, 5 bands, 429 irreducible k-points): 9 s on 4 vCPUs (AMD EPYC).", "Together these used 9.9 vCPU-minutes."]}}